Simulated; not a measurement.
{"formula": "Ra2B5O9I", "space_group": "Pnn2", "property": "point defect", "of": {"defect": "I vacancy", "site": ["I", "2b", 0, 0.5, -0.1325]}, "method": {"name": "r²SCAN supercell at one k-point, searched from several starting structures in PBEsol, corrected for its size, and set against HSE06's band edges", "program": "VASP 6.6.1, with our DFT code for the band edges and the permittivity, and pydefect 0.10.1 for the correction", "known_error": "Seven anion vacancies' levels were 0.6 eV from measured ones on average; formation energies were 0.5 eV off for Schottky and Frenkel pairs, nearly all in halides, and a like calculation of neutral oxygen vacancies was 0.8 eV off."}, "notes": ["The remaining notes are on the crystal's structure and ground state.", "Nearly all the compounds of Ra from which the hull is built are copies of like elements' compounds, so a missing competing phase is likelier than usual.", "The gap in r²SCAN is typically 20 to 30% too narrow, by our tests.", "With spin–orbit coupling a gap in r²SCAN is usually too narrow, so it needn't be nearer the real one than the gap without."], "caution": "Some of these results are doubtful; see the notes after them.", "values": {"host_band_gap_eV": 5.35, "stable_charges": [1, 0, -1], "transition_levels": [{"charges": "+1/0", "above_valence_band_eV": 3.55, "below_conduction_band_eV": 1.79}, {"charges": "0/-1", "above_valence_band_eV": 5.09, "below_conduction_band_eV": 0.26}], "formation_energy_with_fermi_level_at_valence_band_top_eV": {"+1": -2.77, "0": 0.78, "-1": 5.87}, "formation_energy_with_fermi_level_in_mid_gap_eV": -0.09, "growth_for_these_energies": {"favours_the_defect": "most", "chemical_potentials_from_elements_at_0_K_eV": {"I": -1.9}, "in_equilibrium_with": ["the phases into which the crystal would decompose, in its place", "solid RaI₂ (structure by analogy)", "solid Ra₂B₁₀O₁₇ (structure by analogy)", "solid RaB₂O₄ (structure by analogy)", "solid B₆O from the Materials Project"]}, "opposite_growth": {"chemical_potentials_from_elements_at_0_K_eV": {"I": -1.06}, "in_equilibrium_with": ["the phases into which the crystal would decompose, in its place", "I₂ gas at 1000 K and 1 bar"], "adds_to_formation_energy_eV": 0.84}, "unpaired_electrons": {"+1": 0, "0": 1, "-1": 0}, "capture_of_a_carrier": {"charge_before": 0, "captures": "hole", "zero_phonon_line_eV": 3.55, "relaxation_energy_eV": 0.62, "mean_phonon_energy_meV": 56, "huang_rhys_factor": null, "classical_barrier_to_nonradiative_capture_eV": 3.49, "emission_peak_if_radiative_eV": 2.93, "emission_width_at_300_K_eV": 0.49}}, "structure": {"cell": {"a": 12.027, "b": 11.881, "c": 6.745}, "sites": [["Ra", "4c", 0.0218, 0.2125, 0], ["Ra", "4c", 0.2235, 0.5451, 0.1549], ["B", "4c", 0.0477, 0.7324, 0.4697], ["B", "4c", 0.1763, 0.2963, 0.5], ["B", "4c", 0.216, 0.7156, 0.6782], ["B", "4c", 0.232, 0.8121, 0.3431], ["B", "4c", 0.2571, 0.9851, 0.1334], ["O", "4c", 0.062, 0.2763, 0.418], ["O", "4c", 0.0923, 0.7193, 0.654], ["O", "4c", 0.1212, 0.7542, 0.3134], ["O", "4c", 0.1851, 0.2625, 0.7092], ["O", "4c", 0.1997, 0.4193, 0.4837], ["O", "4c", 0.2168, 0.9342, 0.3009], ["O", "4c", 0.2417, 0.7301, 0.8853], ["O", "4c", 0.2432, 0.0989, 0.0977], ["O", "4c", 0.2326, 0.3, 0.0496], ["I", "2a", 0, 0, 0.6393], ["I", "2b", 0, 0.5, -0.1325]], "relaxed_in": "r²SCAN", "starting_structure": "a guess, made by putting other elements into a known structure and scaling its cell"}, "ground_state": {"method": "r²SCAN", "program": "our DFT code", "energy_above_hull_meV_per_atom": 8, "magnetic_order": "none"}, "notes_on_the_results": {"notes": ["Charges from +1 to −1 were calculated, in a supercell of 136 atoms whose images lie 13.5 Å apart. There, at one mean-value k-point, away from Γ, VASP relaxed seven defect structures with PBEsol, and then, with r²SCAN, the best at each charge that the defect held. A relaxation stops, often at its first step in the second functional, once it is predicted to gain under 4 meV more in the first or 8 meV in the second, and that gain is counted. One that runs out of steps may have up to 50 meV left. The size correction (after Kumagai and Oba) uses a static permittivity of 6.8 to 7.4 by axis. Of two sites it is on the one that is lowest at a charge of +1, by 0.33 eV in PBEsol. Its other charges were started only there, and on another site its levels may differ.", "Aligned by the mean electrostatic potential, HSE06's valence-band top lies 0.50 eV below r²SCAN's, and its conduction-band bottom 0.17 eV above r²SCAN's, whose gap is 4.68 eV with the supercell's settings. These values leave out spin–orbit coupling, which narrows the ground state's gap by 0.15 eV. Unless it is said below, a deep level stays put while those edges move, so its depth changes by that edge's shift.", "At a charge of +1, its 12 nearest O (at first 3.18 to 3.87 Å away) move by up to 0.1 Å outwards and 0.2 Å inwards, its 4 nearest B (at first 3.33 to 3.87 Å away) move by under 0.05 Å on average, and its 4 nearest Ra (at first 3.36 to 3.54 Å away) move by up to 0.1 Å outwards and 0.1 Å inwards. At a charge of 0, with one unpaired electron and 77% of the atoms' spin on four Ra, its 12 nearest O (at first 3.18 to 3.87 Å away) move by under 0.05 Å on average, its 4 nearest B (at first 3.33 to 3.87 Å away) move by under 0.05 Å on average, and its 4 nearest Ra (at first 3.36 to 3.54 Å away) move about 0.15 Å inwards. At a charge of −1, its 12 nearest O (at first 3.18 to 3.87 Å away) move by under 0.05 Å on average, its 4 nearest B (at first 3.33 to 3.87 Å away) move by under 0.05 Å on average, and its 4 nearest Ra (at first 3.36 to 3.54 Å away) move about 0.2 Å inwards.", "These energies put the crystal 8 meV per atom above its competing phases of other formulas, which is within the functional's error, so it is taken as level with them, which narrows the chemical potentials' range or fixes them.", "At a charge of 0 the defect can capture a hole from the valence-band top, which frees 3.55 eV. The atoms then move, by 6.0 amu^½ Å in mass-weighted distance, and give 0.62 eV to phonons, so the emission peaks at 2.93 eV. Of that relaxation, 0.29 eV is the correction for the cell's size, mostly for the ions' polarisation beyond it. The motion and its forces are only those within the cell. By the forces that set off that motion, the phonons' mean energy is 56 meV, and so the Huang–Rhys factor is 11. That makes the band 0.44 eV wide at half its height in the cold, and 0.49 eV at 300 K. The two states' parabolas cross 3.5 eV up, which is the classical barrier to capture without light. Any error in HSE06's gap passes into these energies. Stiff modes rule the phonons' mean energy, and far softer ones the atoms' motion, so that Huang–Rhys factor can't be trusted. The hole is taken from its band's edge, though by this method it first traps itself in this crystal, by 0.87 eV, which would lower the zero-phonon line by as much. In our tests in GaN, this method's emission peaks were 0.15 to 0.9 eV too low.", "I₂ and O₂ are taken as no richer than at 1000 K and 1 bar, and all else is at 0 K. With the Fermi level less than 2.77 eV above the valence-band top its energy is below zero, so it would form until it had pushed the Fermi level back.", "By this method, the last electron at a charge of −1 is bound hardly more deeply, if at all, than one that traps itself in the perfect crystal, which gains 0.52 eV with its self-interaction avoided. So it may belong or pass to the host, and that charge may not be stable. HSE06 often makes so wide a gap too narrow, by a few tenths of an eV or, in the widest, by over 2 eV, so levels may lie further from one edge or both than is given, and one just inside the true gap may be missed. The edges' error also passes into the formation energies of charged states, and of those with a shallow or localised carrier.", "The remaining notes are on the crystal's structure and ground state.", "The crystal's relaxation moved far from the starting structure.", "The ground state's band edges weren't searched for again with spin–orbit coupling, so its gap with that may be too wide."]}, "run_times": {"this_property": ["Our DFT code, r²SCAN single point (68 atoms, 12 k-points): 42 s on 16 vCPUs (Intel Xeon).", "Our DFT code, HSE06 single point with band energies (68 atoms, 4 k-points, bands at 1 k-point): 6.4 min on 32 vCPUs (Intel Xeon).", "Our DFT code, r²SCAN single point with band energies (68 atoms, 45 k-points, bands at 4 k-points): 2.2 min on 16 vCPUs (Intel Xeon).", "Our DFT code, r²SCAN DFPT Γ-point phonons, permittivity and Born charges with their ground state (68 atoms, 12 k-points, 96-point k-mesh for the field's response in a reduced basis): 90 min on 32 vCPUs (Intel Xeon).", "pydefect, finite-size charge corrections, 8 runs: 2 s each on 4 vCPUs, summing to 16 s.", "Its runs, timed or not, include those on the perfect crystal, and any on an element, but not those behind its hull of competing phases."]}}